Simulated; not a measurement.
{"material": "amorphous Ag₁₈Te₈₂", "nominal_atomic_percent": {"Ag": 18.0, "Te": 82.0}, "how_its_cells_were_made": "The learned potential PET-MAD-S 1.6 cooled 6 melts of about 100 atoms (starting temperature 800 to 900 K) at 6.6 to 7.4 K/ps, under 1 GPa and with its pressure corrected to DFT's, to 45% of their starting temperature, and then to 300 K in a few ps. VASP, in r²SCAN+rVV10 without spin, then relaxed each glass's atoms and volume at 0 K. The melts were cooled under a load, which was chosen to bring six trial glasses near their measured densities. So fast a quench leaves more disorder than a real glass has, and the composition may really crystallise or unmix.", "cell": "Number 6 of 6. One cell's values scatter about the glass's.", "atoms_in_the_cell": {"Ag": 18, "Te": 82}, "structure": {"method": "A learned potential's quench, last relaxed in r²SCAN+rVV10 by our DFT code.", "cubic_cell_side_angstrom": 14.763, "positions_angstrom": {"Ag": [[11.29, 14.0, 5.17], [3.32, 11.78, 1.69], [7.44, 1.87, 9.44], [7.81, 8.8, 3.38], [13.5, 9.52, 0.95], [6.32, 6.2, 3.2], [1.78, 4.63, 5.32], [3.13, 10.64, 5.85], [10.45, 0.88, 2.97], [1.67, 8.78, 10.96], [6.85, 12.73, 9.77], [5.64, 1.74, 4.86], [10.56, 5.21, 9.75], [1.7, 14.2, 3.49], [14.24, 13.06, 4.96], [5.65, 13.69, 1.46], [10.95, 7.47, 6.49], [12.75, 1.03, 13.25]], "Te": [[12.37, 5.58, 13.87], [6.0, 9.75, 10.78], [14.66, 2.99, 13.78], [9.93, 4.77, 2.39], [5.83, 9.58, 14.12], [9.83, 8.54, 12.51], [14.15, 13.72, 14.5], [8.53, 8.46, 9.2], [6.79, 7.91, 7.05], [0.44, 13.39, 7.82], [10.36, 2.35, 13.37], [0.56, 8.82, 2.95], [1.28, 2.91, 10.0], [8.48, 11.64, 13.27], [9.36, 0.32, 0.35], [9.64, 5.83, 12.53], [5.41, 2.05, 7.58], [1.68, 0.45, 0.92], [8.63, 13.34, 4.2], [11.86, 3.17, 4.38], [7.96, 4.58, 9.04], [8.07, 12.46, 1.52], [13.49, 0.56, 10.51], [1.36, 1.64, 5.19], [5.42, 9.87, 2.16], [12.23, 11.62, 6.3], [11.28, 11.9, 13.66], [4.02, 8.08, 9.68], [4.11, 11.34, 12.24], [3.62, 13.63, 14.4], [11.84, 7.52, 9.09], [3.27, 5.1, 10.19], [2.15, 1.89, 12.52], [10.09, 0.76, 7.31], [4.01, 7.33, 1.99], [8.37, 6.57, 5.16], [11.34, 11.03, 1.54], [13.18, 11.02, 9.28], [1.1, 7.47, 13.49], [6.86, 5.75, 11.32], [4.56, 14.13, 3.99], [6.9, 1.58, 1.03], [5.42, 1.72, 11.46], [13.85, 1.62, 6.83], [11.43, 13.02, 10.17], [9.53, 8.59, 1.14], [10.72, 9.78, 4.91], [7.43, 14.39, 7.45], [9.1, 11.23, 9.15], [4.58, 7.08, 13.95], [4.14, 8.18, 5.05], [3.91, 4.53, 7.53], [5.28, 12.37, 5.97], [4.61, 4.3, 4.38], [7.97, 10.86, 5.38], [12.99, 14.49, 2.83], [14.6, 6.95, 9.26], [9.59, 1.01, 10.95], [12.9, 5.86, 5.09], [13.04, 8.21, 13.2], [14.26, 4.8, 11.66], [0.73, 13.43, 12.02], [2.19, 11.21, 8.41], [0.41, 5.39, 2.94], [2.02, 7.25, 6.63], [9.36, 3.32, 6.27], [11.7, 2.66, 9.62], [3.82, 2.79, 2.16], [8.11, 2.28, 3.66], [7.24, 14.13, 12.23], [14.55, 10.73, 11.74], [14.05, 2.47, 2.67], [6.41, 3.55, 13.23], [14.43, 8.55, 5.81], [11.66, 7.09, 2.35], [3.97, 12.96, 9.73], [1.48, 11.41, 3.77], [14.33, 4.36, 7.62], [2.4, 4.85, 0.84], [7.88, 6.02, 0.89], [2.67, 0.38, 7.51], [1.55, 9.85, 0.18]]}}, "density": {"method": "The volume that VASP's r²SCAN+rVV10 gave after the learned potential's quench.", "known_error": "It was about 4% under the measured density in 32 chalcogenide glasses and films.", "g_per_cm3": 6.4}, "thermal_conductivity": {"method": "Calculated by the harmonic theory of Allen and Feldman, in r²SCAN+rVV10 without spin, by our plane-wave PAW DFT code. That relaxed the cell's atoms again at its volume, to 0.003 eV/Å, and found its force constants by perturbation theory, at 420 eV and Γ. They were interpolated to 4×4×4 wavevectors. The long-ranged forces of the Born charges are left out in this cell, where the filled and empty levels at that k-point, which may be a defect's, lie within 0.5 eV, and the levels there are smeared by 0.05 eV. A mode's diffusivity sums its couplings to the others by the heat flux, and we gave that sum's delta function a Gaussian's standard deviation of 0.26 meV, which is four spacings of the lower half of the modes. The modes have Bose–Einstein statistics, and the structure is frozen at every temperature. Anharmonicity, the long free paths of sound waves, any electrons' heat and a film's interfaces are left out.", "known_error": "It usually reads low, and it failed its check on changes. For about 35 chalcogenide glasses and films at room temperature, it gave a median of about 0.75 of the measured value, and 0.6 to 1.15 for eight in ten. Most bulk selenides read about 0.7, as did Ge₂Sb₂Te₅, the best-measured film, while one laboratory's films and two Te-rich glasses mostly read high. It followed the changes among bulk Ge–Ga–Se glasses, but among like tellurides it did worse than assuming none. Other temperatures are unchecked, and many such glasses soften or crystallise below 600 K.", "at_300_k_w_per_m_k": 0.168, "along_x_y_and_z_at_300_k_w_per_m_k": [0.177, 0.163, 0.163], "by_temperature_w_per_m_k": {"100 K": 0.158, "150 K": 0.164, "200 K": 0.166, "250 K": 0.167, "300 K": 0.168, "400 K": 0.168, "500 K": 0.169, "600 K": 0.169}}, "run_times": ["r²SCAN+rVV10 relaxation, perturbation theory and Allen–Feldman sums in our DFT code (100 atoms): 4,338 s on 16 vCPUs (AMD EPYC)."]}